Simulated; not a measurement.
{"formula": "CaSeO4", "space_group": "I4_1/a", "property": "point defect", "of": {"defect": "Cl on O's site"}, "method": {"name": "r²SCAN supercell at one k-point, searched from several starting structures in PBEsol, relaxed in VASP, given its energies by single points in our DFT code, corrected for its size, and set against HSE06's band edges", "program": "VASP 6.6.1 for the supercells' structures, with our DFT code for their energies, our DFT code for the band edges and the permittivity, and pydefect 0.10.1 for the correction", "known_error": "Twenty donors' levels were 0.15 eV from measured ones on average, but the seven deeper than 0.1 eV were 0.4 off and the worst 1.4; formation energies were 0.5 eV off for Schottky and Frenkel pairs, nearly all in halides, and a like calculation of neutral oxygen vacancies was 0.8 eV off. All those tests but the oxygen vacancies' had VASP's energies for the supercells, and not our DFT code's. The cells weren't relaxed again in our DFT code, which would usually change the energies only slightly. A capture's relaxation and emission peak are more sensitive to that."}, "notes": ["Charges from +1 to −1 were calculated, in a supercell of 60 atoms whose images lie 9.9 Å apart. There, at one mean-value k-point, away from Γ, VASP relaxed ten defect structures with PBEsol, and then, with r²SCAN, the best at each charge that the defect held. A relaxation stops, often at its first step in the second functional, once it is predicted to gain under 4 meV more in the first or 8 meV in the second, and that gain is counted. One that runs out of steps may have up to 50 meV left. The size correction (after Kumagai and Oba) uses a static permittivity of 8.7 to 10.1 by axis.", "The remaining notes are on the crystal's structure and ground state.", "The gap in r²SCAN is typically 20 to 30% too narrow, by our tests."], "caution": "Some of these results are doubtful; see the notes after them.", "values": {"host_band_gap_eV": 5.78, "stable_charges": [1, 0, -1], "transition_levels": [{"charges": "+1/0", "above_valence_band_eV": 3.05, "below_conduction_band_eV": 2.73}, {"charges": "0/-1", "above_valence_band_eV": 3.35, "below_conduction_band_eV": 2.43}], "formation_energy_with_fermi_level_at_valence_band_top_eV": {"+1": 0.46, "0": 3.5, "-1": 6.85}, "formation_energy_with_fermi_level_in_mid_gap_eV": 3.35, "growth_for_these_energies": {"chemical_potentials_from_elements_at_0_K_eV": {"Cl": -1.2, "O": -0.7}, "in_equilibrium_with": ["Cl₂ gas at 1000 K and 1 bar", "solid CaSeO₃ from the Materials Project"]}, "unpaired_electrons": {"+1": 0, "0": 1, "-1": 0}, "capture_of_a_carrier": {"charge_before": 0, "captures": "hole", "zero_phonon_line_eV": 3.05, "relaxation_energy_eV": 1.64, "mean_phonon_energy_meV": 43, "huang_rhys_factor": 37.8, "classical_barrier_to_nonradiative_capture_eV": 0.3, "emission_peak_if_radiative_eV": 1.4, "emission_width_at_300_K_eV": 0.76}}, "structure": {"origin_choice": 2, "cell": {"a": 5.055, "c": 11.631}, "sites": [["Ca", "4a", 0, 0.25, 0.125], ["Se", "4b", 0, 0.25, 0.625], ["O", "16f", 0.1319, 0.009, 0.7014]], "relaxed_in": "r²SCAN", "starting_structure": "a calculated one from the Materials Project"}, "ground_state": {"method": "r²SCAN", "program": "our DFT code", "energy_above_hull_meV_per_atom": 0, "magnetic_order": "none"}, "notes_on_the_results": {"notes": ["Aligned by the mean electrostatic potential, HSE06's valence-band top lies 0.84 eV below r²SCAN's, and its conduction-band bottom 0.50 eV above r²SCAN's, whose gap is 4.44 eV with the supercell's settings. Unless it is said below, a deep level stays put while those edges move, so its depth changes by that edge's shift.", "The formation energies and levels are from single points in our DFT code with r²SCAN, at the same k-point, on the structures that VASP relaxed: the perfect cell's and the defect's at charges of +1, 0 and −1. The elements' energies are our DFT code's too, as the chemical potentials are. The structures, the spins, the orbitals that decide which states count and the relaxation that follows a capture are VASP's. So are r²SCAN's own gap and band edges above, and the energy by which the perfect crystal traps a carrier, which therefore compares only roughly with the energies here.", "At a charge of +1, it has 1 Se at 2.24 Å and 2 Ca at 2.69 to 2.74 Å, where O had 1 Se at 1.65 Å and 2 Ca at 2.44 to 2.50 Å. At a charge of 0, with one unpaired electron and 85% of the atoms' spin on one Cl, one Se and two O, it has 1 Se at 2.40 Å, 3 Ca at 2.52 to 3.14 Å and 5 O at 2.63 to 2.91 Å, where O had 1 Se at 1.65 Å, 2 Ca at 2.44 to 2.50 Å and 3 O at 2.65 to 3.03 Å, and lies 0.7 Å off the site. At a charge of −1, it has 2 Ca at 2.44 to 2.58 Å, 1 Se at 2.57 Å and 6 O at 2.61 to 2.97 Å, where O had 1 Se at 1.65 Å, 2 Ca at 2.44 to 2.50 Å and 3 O at 2.65 to 3.03 Å, and lies 0.9 Å off the site, and one O atom has moved 0.8 Å away from the defect's site.", "By these energies the crystal can't form from O₂ at 1000 K and 1 bar (−1.10 eV for O), so the growth that needs the least of that gas is taken, whether or not it is the best.", "At a charge of 0 the defect can capture a hole from the valence-band top, which frees 3.05 eV. The atoms then move, by 6.7 amu^½ Å in mass-weighted distance, and give 1.64 eV to phonons, so the emission peaks at 1.40 eV. Of that relaxation, 0.41 eV is the correction for the cell's size, mostly for the ions' polarisation beyond it. The motion and its forces are only those within the cell. By the forces that set off that motion, the phonons' mean energy is 43 meV, and so the Huang–Rhys factor is 38. That makes the band 0.63 eV wide at half its height in the cold, and 0.76 eV at 300 K. The two states' parabolas cross 0.30 eV up, which is the classical barrier to capture without light. Any error in HSE06's gap passes into these energies. Stiff modes rule the phonons' mean energy, so the Huang–Rhys factor is a lower bound. The hole is taken from its band's edge, though by this method it first traps itself in this crystal, by 0.82 eV, which would lower the zero-phonon line by as much. In our tests in GaN, this method's emission peaks were 0.15 to 0.9 eV too low.", "The supercell's shape and volume were held, and the strain around this Cl reaches its images, so the formation energies may be too high or too low.", "Only the nearest neighbours are listed, so longer bonds may be left out. HSE06 often makes so wide a gap too narrow, by a few tenths of an eV or, in the widest, by over 2 eV, so levels may lie further from one edge or both than is given, and one just inside the true gap may be missed. The edges' error also passes into the formation energies of charged states, and of those with a shallow or localised carrier.", "Another form of this crystal is 1 meV per atom lower, so this one may be unstable to a distortion that this supercell can't hold."]}, "run_times": {"this_property": ["Our DFT code, r²SCAN single point (12 atoms, 75 k-points): 6 s on 4 vCPUs (AMD EPYC).", "Our DFT code, HSE06 single point with band energies (12 atoms, 32 k-points, bands at 1 k-point): 21 s on 16 vCPUs (AMD EPYC).", "Our DFT code, r²SCAN single point with band energies (12 atoms, 128 k-points, bands at 4 k-points): 9 s on 4 vCPUs (AMD EPYC).", "Our DFT code, r²SCAN DFPT Γ-point phonons, permittivity and Born charges with their ground state (12 atoms, 75 k-points, further k-points of its own for the field's response): 24 s on 16 vCPUs (Intel Xeon).", "pydefect, finite-size charge corrections, 11 runs: 2 to 3 s each on 4 vCPUs, summing to 23 s.", "Our DFT code, r²SCAN single point, 4 runs (60 atoms, 1 k-point): from 14 s (charged cell) to 27 s (spin-polarised) on 4 vCPUs (Intel Xeon), summing to 82 s.", "Its runs, timed or not, include those on the perfect crystal, and any on an element, but not those behind its hull of competing phases."]}}